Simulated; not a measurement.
{"material": "amorphous Ta₂O₅", "defect": "Ag in place of Ta", "method": "These results are calculated by density functional theory, in the hybrid HSE06 unless a key names another functional. The film is modelled by 6 periodic cells, with no surface, which were chosen from 8 for a low energy and a wide gap. First the learned potential PET-MAD-S 1.6 quenched them from the melt at about 70 K/ps, with springs to keep hot anions from pairing. r²SCAN then aged each by keeping whichever of over 100 local disturbances lowered it, and r²SCAN+rVV10 relaxed it to zero stress. Plain r²SCAN then relaxed its atoms once more. Each site is a random Ta atom of a cell. The film only relaxes about the defect, and isn't melted or annealed with it, so an impurity that was there during growth may be bonded otherwise. Our plane-wave PAW DFT code relaxed each charge at fixed volume and spin, first in r²SCAN (500 eV) from distorted starts and from the neighbouring charges' structures, and then in HSE06 (450 eV) from the best of those, at Γ. Spin–orbit coupling and zero-point motion are left out. Charged cells have Kumagai and Oba's correction, and vertical levels that of Gake et al., both in our own code, with the film's dielectric constants from perturbation theory in r²SCAN, at Γ in one to three of its cells. A carrier that is trapped away from the defect gets a point charge of its own, even in a neutral cell. Where such a neutral has one pair and no spin, the defect's point charge is shifted by the dipole of the ions' moves. With a distant carrier the correction is rough, and can be off by more than the error stated below.", "known_error": "In our tests, mostly on vacancies, H and main-group guests in oxides and nitrides, a site's thermodynamic level in HSE06 moved by 0.05 eV in VASP at the same structures (root mean square), by 0.2 in a cell four times as large, and by 0.2 with 60% more starts, which moved a mean of six sites by 0.1. Most hardly moved, and a few by 1 eV or more. Those starts moved HSE06's vertical levels by 0.4 eV, and formation energies in both HSE06 and r²SCAN by 0.2, apart from two sites in Si₃N₄. Where we compared them, HSE06's gaps of such cells lay from about 1.5 eV under measured ones (SiO₂ and AlN) to about 1 over (Nb₂O₅), so whether a level near an edge is in a real film's gap isn't settled.", "check_against_measurements": "In HSE06, eleven vertical levels in amorphous oxides were 0.9 eV from measured absorption, photoemission and detrapping energies (root mean square), which misses our bar of 0.6, though an absorption also has the attraction that these leave out. The error in a change was 1.2 eV, against 2.1 for predicting none. HSE06's thermodynamic levels in two silicate glasses failed against redox potentials in melts: under 80% of pairs were in order, and changes were worse than predicting none. A melt compensates each charge and these cells don't, and the errors follow the defect's charge, by about 1 eV for each unit.", "definitions": "A level is the Fermi level at which two relaxed charges are equal in energy, whatever barrier lies between them. A vertical level keeps the atoms of its first charge, and has no attraction between electron and hole. Each method's edges are its own highest filled and lowest empty levels of the same cell with nothing added. They can be tail states, and they and the film's own traps can lie on the miscoordinated atoms that a fast quench leaves. U is the level at which a charge gains an electron less that at which it loses one. It is given only at sites where every carrier is on or beside the defect, and the spin on the Ag changes in both steps with no bond between anions made or broken, so its mean needn't be the difference of the mean levels. A carrier counts as spread if under about half of it lies in a sphere of 15 atoms' volume. So small a cell can't hold a shallow, hydrogen-like state. A state with no unpaired electron is spin-restricted. Each method has its own state of each charge, which is the lowest that it found before any correction, except that one with a spread carrier has to be 0.7 eV lower to count, and one with a carrier trapped elsewhere 0.5 eV. Charges that weren't tried can be lower, as the film itself can trap further carriers. A bond is any contact within 0.45 Å of the covalent radii's sum that no third atom bridges at over 80°. But two cations, or two anions, that have two N or O neighbours in common count as bonded only if they share a filled orbital near the gap. Formation energies have the Fermi level at the method's own valence edge, and exchange atoms with fcc Ag and bcc Ta. They leave out what the glass itself gained, where undoing the defect shows a gain. If the Ag held all the change, its formal valence would be the charge plus 5.", "charges_tried": ["0", "−1", "−2", "−3", "−4"], "sites": 6, "levels": [{"charges": "0/−1", "above_valence_edge_in_hse06_ev": null, "below_conduction_edge_in_hse06_ev": null, "above_valence_edge_by_site_in_hse06_ev": [null, 1.56, 2.52, 2.25, 1.72, 2.48], "above_valence_edge_where_all_carriers_are_on_or_beside_the_defect_in_hse06_ev": null, "above_valence_edge_in_r2scan_ev": null, "notes_on_hse06": ["At 3 of the 6 sites a carrier lies mainly on the film's atoms beyond the defect's first neighbours at charge 0, in a trap that the film has anyway or that the defect made.", "At 1 of the 6 sites there is no value, as at charge 0 two holes may do better in the bond that they make in the cell with nothing added, which the search didn't settle.", "At 1 of the 6 sites the spin changes on the atoms beside the Ag, and hardly on the Ag itself.", "At 1 of the 6 sites a carrier lies mainly on the film's atoms beyond the defect's first neighbours at charge 0 and −1, in a trap that the film has anyway or that the defect made."]}, {"charges": "−1/−2", "above_valence_edge_in_hse06_ev": {"mean": 2.18, "standard_deviation": 0.63, "sites": 6}, "below_conduction_edge_in_hse06_ev": {"mean": 2.7, "standard_deviation": 0.64, "sites": 6}, "above_valence_edge_by_site_in_hse06_ev": [1.99, 1.98, 2.7, 2.22, 1.21, 2.99], "above_valence_edge_where_all_carriers_are_on_or_beside_the_defect_in_hse06_ev": {"mean": 2.02, "standard_deviation": 0.54, "sites": 5}, "above_valence_edge_in_r2scan_ev": {"mean": 1.05, "standard_deviation": 0.49, "sites": 6}, "notes_on_hse06": ["At 5 of the 6 sites the spin changes on the atoms beside the Ag, and hardly on the Ag itself.", "At 1 of the 6 sites neither charge is the lowest anywhere in the gap.", "At 1 of the 6 sites a carrier lies mainly on the film's atoms beyond the defect's first neighbours at charge −1, in a trap that the film has anyway or that the defect made."]}, {"charges": "−2/−3", "above_valence_edge_in_hse06_ev": {"mean": 2.1, "standard_deviation": 0.42, "sites": 6}, "below_conduction_edge_in_hse06_ev": {"mean": 2.78, "standard_deviation": 0.38, "sites": 6}, "above_valence_edge_by_site_in_hse06_ev": [1.84, 2.04, 1.61, 2.42, 1.96, 2.77], "above_valence_edge_in_r2scan_ev": {"mean": 1.46, "standard_deviation": 0.33, "sites": 6}, "notes_on_hse06": ["At 1 of the 6 sites neither charge is the lowest anywhere in the gap."]}, {"charges": "−3/−4", "above_valence_edge_in_hse06_ev": {"mean": 2.48, "standard_deviation": 0.3, "sites": 6}, "below_conduction_edge_in_hse06_ev": {"mean": 2.41, "standard_deviation": 0.24, "sites": 6}, "above_valence_edge_by_site_in_hse06_ev": [2.03, 2.32, 2.46, 2.93, 2.52, 2.6], "above_valence_edge_in_r2scan_ev": {"mean": 1.87, "standard_deviation": 0.27, "sites": 6}}, {"charges": "0/−2", "above_valence_edge_in_hse06_ev": null, "below_conduction_edge_in_hse06_ev": null, "above_valence_edge_by_site_in_hse06_ev": [null, 1.77, 2.61, 2.23, 1.46, 2.74], "above_valence_edge_where_all_carriers_are_on_or_beside_the_defect_in_hse06_ev": null, "above_valence_edge_in_r2scan_ev": null, "notes_on_hse06": ["At 4 of the 6 sites a carrier lies mainly on the film's atoms beyond the defect's first neighbours at charge 0, in a trap that the film has anyway or that the defect made.", "At 1 of the 6 sites there is no value, as at charge 0 two holes may do better in the bond that they make in the cell with nothing added, which the search didn't settle."]}, {"charges": "−1/−3", "above_valence_edge_in_hse06_ev": {"mean": 2.14, "standard_deviation": 0.44, "sites": 6}, "below_conduction_edge_in_hse06_ev": {"mean": 2.74, "standard_deviation": 0.43, "sites": 6}, "above_valence_edge_by_site_in_hse06_ev": [1.91, 2.01, 2.16, 2.32, 1.58, 2.88], "above_valence_edge_where_all_carriers_are_on_or_beside_the_defect_in_hse06_ev": {"mean": 2.0, "standard_deviation": 0.28, "sites": 5}, "above_valence_edge_in_r2scan_ev": {"mean": 1.25, "standard_deviation": 0.35, "sites": 6}, "notes_on_hse06": ["At 1 of the 6 sites a carrier lies mainly on the film's atoms beyond the defect's first neighbours at charge −1, in a trap that the film has anyway or that the defect made."]}, {"charges": "−2/−4", "above_valence_edge_in_hse06_ev": {"mean": 2.29, "standard_deviation": 0.32, "sites": 6}, "below_conduction_edge_in_hse06_ev": {"mean": 2.59, "standard_deviation": 0.26, "sites": 6}, "above_valence_edge_by_site_in_hse06_ev": [1.93, 2.18, 2.04, 2.68, 2.24, 2.68], "above_valence_edge_in_r2scan_ev": {"mean": 1.67, "standard_deviation": 0.28, "sites": 6}}, {"charges": "0/−3", "above_valence_edge_in_hse06_ev": null, "below_conduction_edge_in_hse06_ev": null, "above_valence_edge_by_site_in_hse06_ev": [null, 1.86, 2.28, 2.3, 1.63, 2.75], "above_valence_edge_where_all_carriers_are_on_or_beside_the_defect_in_hse06_ev": null, "above_valence_edge_in_r2scan_ev": null, "notes_on_hse06": ["At 4 of the 6 sites a carrier lies mainly on the film's atoms beyond the defect's first neighbours at charge 0, in a trap that the film has anyway or that the defect made.", "At 1 of the 6 sites there is no value, as at charge 0 two holes may do better in the bond that they make in the cell with nothing added, which the search didn't settle."]}, {"charges": "−1/−4", "above_valence_edge_in_hse06_ev": {"mean": 2.25, "standard_deviation": 0.34, "sites": 6}, "below_conduction_edge_in_hse06_ev": {"mean": 2.63, "standard_deviation": 0.32, "sites": 6}, "above_valence_edge_by_site_in_hse06_ev": [1.95, 2.11, 2.26, 2.52, 1.89, 2.78], "above_valence_edge_where_all_carriers_are_on_or_beside_the_defect_in_hse06_ev": {"mean": 2.15, "standard_deviation": 0.25, "sites": 5}, "above_valence_edge_in_r2scan_ev": {"mean": 1.46, "standard_deviation": 0.29, "sites": 6}, "notes_on_hse06": ["At 1 of the 6 sites a carrier lies mainly on the film's atoms beyond the defect's first neighbours at charge −1, in a trap that the film has anyway or that the defect made."]}], "vertical_levels": [{"from_charge": "0", "to_charge": "−1", "above_valence_edge_in_hse06_ev": null, "below_conduction_edge_in_hse06_ev": null, "above_valence_edge_by_site_in_hse06_ev": [null, null, null, null, 3.1, null], "notes_on_hse06": ["At 5 of the 6 sites there is no value, as a carrier lay away from the defect, the orbital nearest the gap wasn't the defect's, the changed state wasn't found on it, a calculation failed, or a relaxed state is in doubt. Any mean leaves such sites out."]}, {"from_charge": "−1", "to_charge": "−2", "above_valence_edge_in_hse06_ev": {"mean": 3.75, "standard_deviation": 0.89, "sites": 4}, "below_conduction_edge_in_hse06_ev": {"mean": 1.1, "standard_deviation": 0.93, "sites": 4}, "above_valence_edge_by_site_in_hse06_ev": [4.07, 3.94, 4.52, null, 2.47, null], "notes_on_hse06": ["At 2 of the 6 sites there is no value, as a carrier lay away from the defect, the orbital nearest the gap wasn't the defect's, the changed state wasn't found on it, or a calculation failed. Any mean leaves such sites out."]}, {"from_charge": "−2", "to_charge": "−1", "above_valence_edge_in_hse06_ev": {"mean": 0.82, "standard_deviation": 0.59, "sites": 4}, "below_conduction_edge_in_hse06_ev": {"mean": 4.02, "standard_deviation": 0.6, "sites": 4}, "above_valence_edge_by_site_in_hse06_ev": [0.59, 0.09, 1.19, null, null, 1.4], "notes_on_hse06": ["At 2 of the 6 sites there is no value, as a carrier lay away from the defect, the orbital nearest the gap wasn't the defect's, the changed state wasn't found on it, or a calculation failed. Any mean leaves such sites out."]}, {"from_charge": "−2", "to_charge": "−3", "above_valence_edge_in_hse06_ev": {"mean": 3.5, "standard_deviation": 0.23, "sites": 3}, "below_conduction_edge_in_hse06_ev": {"mean": 1.43, "standard_deviation": 0.14, "sites": 3}, "above_valence_edge_by_site_in_hse06_ev": [null, 3.43, null, 3.75, 3.31, null], "notes_on_hse06": ["At 3 of the 6 sites there is no value, as a carrier lay away from the defect, the orbital nearest the gap wasn't the defect's, the changed state wasn't found on it, or a calculation failed. Any mean leaves such sites out."]}, {"from_charge": "−3", "to_charge": "−2", "above_valence_edge_in_hse06_ev": {"mean": 0.84, "standard_deviation": 0.31, "sites": 6}, "below_conduction_edge_in_hse06_ev": {"mean": 4.05, "standard_deviation": 0.26, "sites": 6}, "above_valence_edge_by_site_in_hse06_ev": [0.64, 0.46, 0.64, 1.19, 0.88, 1.22]}, {"from_charge": "−3", "to_charge": "−4", "above_valence_edge_in_hse06_ev": {"mean": 3.87, "standard_deviation": 0.4, "sites": 6}, "below_conduction_edge_in_hse06_ev": {"mean": 1.01, "standard_deviation": 0.33, "sites": 6}, "above_valence_edge_by_site_in_hse06_ev": [3.58, 3.46, 3.62, 4.42, 3.87, 4.29]}, {"from_charge": "−4", "to_charge": "−3", "above_valence_edge_in_hse06_ev": {"mean": 1.2, "standard_deviation": 0.2, "sites": 6}, "below_conduction_edge_in_hse06_ev": {"mean": 3.68, "standard_deviation": 0.15, "sites": 6}, "above_valence_edge_by_site_in_hse06_ev": [0.88, 1.18, 1.1, 1.48, 1.25, 1.31]}], "u_by_charge_in_hse06_ev": {"−3": {"mean": 0.45, "standard_deviation": 0.15, "sites": 3}}, "states_in_hse06": [{"charge": "0", "sites_by_where_its_carriers_lie": null, "sites_where_it_is_the_lowest_of_the_charges_tried_somewhere_in_the_gap": 5, "sites_where_the_lowest_charge_is_unknown_as_one_has_no_energy": 1, "sites_by_unpaired_electrons": null, "sites_by_element_with_most_spin": null, "sites_with_a_new_bond_between_anions": null, "bonds_of_the_added_Ag": null, "formation_energy_in_r2scan_ev": null}, {"charge": "−1", "sites_by_where_its_carriers_lie": {"on or beside the defect": 5, "some trapped elsewhere in the film": 1}, "sites_where_it_is_the_lowest_of_the_charges_tried_somewhere_in_the_gap": 2, "sites_where_the_lowest_charge_is_unknown_as_one_has_no_energy": 1, "sites_by_unpaired_electrons": {"1": 6}, "sites_by_element_with_most_spin": {"O": 6}, "sites_with_a_new_bond_between_anions": {"O–O": 5}, "the_guests_spin_and_bonds_are_of": "the 5 of these sites with no carrier elsewhere", "spin_on_the_added_Ag_where_the_state_has_unpaired_electrons": {"mean": 0.03, "standard_deviation": 0.01, "sites": 5}, "bonds_of_the_added_Ag": {"O": {"mean_number": 3.8, "mean_length_angstrom": 2.25}}, "formation_energy_in_r2scan_ev": {"mean": 13.03, "standard_deviation": 0.49, "sites": 6}}, {"charge": "−2", "sites_by_where_its_carriers_lie": {"on or beside the defect": 6}, "sites_where_it_is_the_lowest_of_the_charges_tried_somewhere_in_the_gap": 3, "sites_where_the_lowest_charge_is_unknown_as_one_has_no_energy": 1, "sites_by_unpaired_electrons": {"0": 6}, "sites_with_a_new_bond_between_anions": {"O–O": 3}, "bonds_of_the_added_Ag": {"O": {"mean_number": 3.7, "mean_length_angstrom": 2.14}}, "formation_energy_in_r2scan_ev": {"mean": 14.08, "standard_deviation": 0.25, "sites": 6}}, {"charge": "−3", "sites_by_where_its_carriers_lie": {"on or beside the defect": 6}, "sites_where_it_is_the_lowest_of_the_charges_tried_somewhere_in_the_gap": 4, "sites_where_the_lowest_charge_is_unknown_as_one_has_no_energy": 1, "sites_by_unpaired_electrons": {"1": 6}, "sites_by_element_with_most_spin": {"Ag": 6}, "spin_on_the_added_Ag_where_the_state_has_unpaired_electrons": {"mean": 0.53, "standard_deviation": 0.03, "sites": 6}, "bonds_of_the_added_Ag": {"O": {"mean_number": 4.5, "mean_length_angstrom": 2.19}}, "formation_energy_in_r2scan_ev": {"mean": 15.54, "standard_deviation": 0.38, "sites": 6}}, {"charge": "−4", "sites_by_where_its_carriers_lie": {"on or beside the defect": 6}, "sites_where_it_is_the_lowest_of_the_charges_tried_somewhere_in_the_gap": 5, "sites_where_the_lowest_charge_is_unknown_as_one_has_no_energy": 1, "sites_by_unpaired_electrons": {"0": 6}, "bonds_of_the_added_Ag": {"O": {"mean_number": 3.7, "mean_length_angstrom": 2.3}}, "formation_energy_in_r2scan_ev": {"mean": 17.41, "standard_deviation": 0.59, "sites": 6}}], "film": {"cells": 6, "atoms_in_a_cell": {"O": 75, "Ta": 30}, "atoms_of_all_its_cells_by_number_of_bonds_in_r2scan": {"O": {"2": 305, "3": 144, "4": 1}, "Ta": {"4": 2, "5": 50, "6": 109, "7": 18, "8": 1}}, "density_in_r2scan_rvv10_g_per_cm3": 7.66, "static_dielectric_constant_in_r2scan": 22.49, "electronic_dielectric_constant_in_r2scan": 4.44, "gap_in_hse06_ev": 4.88, "gap_in_r2scan_ev": 3.78, "cells_found_to_trap_one_hole_stably_with_nothing_added_in_hse06": "6 of 6", "level_of_that_hole_above_valence_edge_in_hse06_ev": {"mean": 1.01, "standard_deviation": 0.08, "sites": 6}, "cells_found_to_trap_one_electron_stably_with_nothing_added_in_hse06": "6 of 6", "level_of_that_electron_above_valence_edge_in_hse06_ev": {"mean": 4.6, "standard_deviation": 0.14, "sites": 6}}, "run_times": ["a batch of r²SCAN relaxations in our DFT code, 233 runs (105 atoms): 13 to 864 s each on 16 vCPUs (AMD EPYC, Intel Xeon).", "a batch of HSE06 relaxations in our DFT code, 70 runs (105 atoms): 47 to 2,130 s each on 16 vCPUs (AMD EPYC, Intel Xeon).", "a batch of HSE06 single points in our DFT code, 6 runs (105 atoms): 260 to 476 s each on 16 vCPUs (AMD EPYC).", "a further r²SCAN relaxation in our DFT code, 2 runs: 61 to 71 s each on 8 vCPUs (Intel Xeon).", "a further HSE06 relaxation in our DFT code, 6 runs (105 atoms): 196 to 609 s each on 8 vCPUs (Intel Xeon).", "a further r²SCAN relaxation in our DFT code, 29 runs (105 atoms): 108 to 545 s each on 4 vCPUs (Intel Xeon).", "a further r²SCAN relaxation in our DFT code, 4 runs (105 atoms): 21 to 100 s each on 16 vCPUs (Intel Xeon).", "a further HSE06 relaxation in our DFT code, 4 runs (105 atoms): 158 to 420 s each on 16 vCPUs (Intel Xeon)."]}